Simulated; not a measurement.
{"formula": "SrIn2Ga2", "space_group": "I4/mmm", "property": "relaxed structure and formation energy", "method": {"name": "r²SCAN", "program": "dft", "known_error": "On alloys and other crystals with few anions or none in our tests, it missed measured formation enthalpies by 0.05 eV per atom and volumes by 1.5% on average. Its competing phases and elements may have used any of our builds. Put on one zero, their energies agreed within 0.13 meV per atom in nine of ten, but about one magnetic run in fifty ended in another state."}, "notes": ["A learned potential took the relaxation's first steps, and DFT finished it. No distortion of lower symmetry was looked for, except any that an order of spins or orbitals brings, so the crystal may be unstable against one.", "The hull is built from a list of measured and predicted phases of these elements, in the same method. Most of those were relaxed by a learned potential and then loosely by DFT, which in a few left the potential's cell as it was.", "The states at the Fermi level are averaged over about 0.1 eV.", "The formation energy is relative to fcc Sr (ferromagnetic in r²SCAN, unlike the real metal; the moments lower that metal by about 8 meV per Sr atom), tetragonal In and α-Ga."], "values": {"formation_energy_eV_per_atom": -0.386, "energy_above_hull_meV_per_atom": 57, "cohesive_energy_eV_per_atom": 2.84, "band_gap_eV": 0.0, "states_at_fermi_level_per_eV_per_atom": 0.27, "unenhanced_sommerfeld_coefficient_mJ_per_K2_per_mol_of_atoms": 0.63, "density_g_per_cm3": 5.95, "volume_Å3_per_atom": 25.49, "magnetic_order": "none", "dimensions_of_bonding": 3, "is_polar": false, "nearest_neighbours_Å": {"In–Ga": 2.77, "Sr–In": 3.62}, "neighbours": {"Sr": "8 In at 3.62 Å and 8 Ga at 3.71 Å", "In": "4 Ga at 2.77 Å, 1 In at 2.81 Å and 4 Sr at 3.62 Å", "Ga": "4 In at 2.77 Å, 4 Ga at 3.34 Å and 4 Sr at 3.71 Å"}, "lowest_mixture_of_other_formulas": [{"formula": "SrGa4", "space_group": "I4/mmm", "share_of_atoms": 0.5, "formation_energy_eV_per_atom": -0.479, "structure_is_from": "the Materials Project"}, {"formula": "SrIn4", "space_group": "I4/mmm", "share_of_atoms": 0.5, "formation_energy_eV_per_atom": -0.407, "structure_is_from": "the Materials Project"}], "energy_above_that_mixture_meV_per_atom": 57}, "structure": {"cell": {"a": 4.718, "c": 11.45}, "sites": [["Sr", "2a", 0, 0, 0], ["In", "4e", 0, 0, 0.3774], ["Ga", "4d", 0, 0.5, 0.25]], "relaxed_in": "r²SCAN", "before_relaxation": {"source": "a calculated one from the Alexandria database", "space_group": "I4/mmm", "cell": {"a": 4.816, "c": 11.413}, "sites": [["Sr", "2a", 0, 0, 0], ["In", "4e", 0, 0, 0.3754], ["Ga", "4d", 0, 0.5, 0.25]]}}, "notes_on_the_results": {"notes": ["Another structure of this formula, one built by analogy with a form of SrGa₂Al₂, in space group I4/mmm too but with its atoms arranged differently, lies 53 meV per atom below the crystal. That structure has a formation energy of −0.439 eV per atom and 24.8 Å³ per atom, and is listed with 5 atoms in its primitive cell. On its own mesh of k-points, that structure's gap is zero in r²SCAN.", "No moments survive from a start with parallel spins.", "Its electrons could fill whole bands, but these overlap the next by at least 1.13 eV."]}, "run_times": {"relaxation_and_ground_state": ["The learned potential PET-MAD, first guess at the structure, which DFT may not use (5 atoms): 12 s on 4 vCPUs (AMD EPYC).", "r²SCAN single point, 4 runs (5 atoms): from 5 s (256 k-points, light settings) to 10 s (864 k-points) on 4 vCPUs (AMD EPYC), summing to 29 s.", "r²SCAN relaxation (5 atoms, 288 k-points, 5 steps): 10 s on 4 vCPUs (AMD EPYC).", "r²SCAN relaxation (5 atoms, 864 k-points, 5 steps): 8 s on 16 vCPUs (Intel Xeon).", "r²SCAN single point with band energies (5 atoms, 400 k-points, bands at 153 k-points): 12 s on 4 vCPUs (AMD EPYC).", "Together these used 6.3 vCPU-minutes."]}}